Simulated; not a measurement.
{"formula": "SrYAgTe2S", "space_group": "Cmcm", "property": "Seebeck coefficient against doping and temperature", "of": {"carriers": "electrons"}, "method": {"name": "Boltzmann equation at a constant relaxation time, on r²SCAN's bands with spin–orbit coupling and without rVV10", "program": "The DFT code and BoltzTraP2 26.3.1", "known_error": "In our only tests with gaps over 1 eV in r²SCAN, on three oxides and TiCoSb, whose gaps reach 2.2 eV, it fell short of all 14 measured coefficients, typically by a third. Our checks add no k-points between the lines that a note describes, so a value can occasionally be off by several times what they show, above all where many bands cross near an edge, as in a supercell."}, "notes": ["Each mass is that of one parabolic band with as many electrons and the same conductivity or Seebeck coefficient.", "The values without an axis are for grains of all orientations side by side.", "While one sign of carrier conducts, the coefficient depends on how the relaxation time changes with energy, and not on its length. The second set of values has scattering in proportion to the density of states, which in doped crystals missed measurements by more, nearly always falling short, and sometimes had the wrong sign.", "The highest power factor is sought among the dopings of 10¹⁷ to 10²¹ per cm³ that give the coefficient the carriers' own sign, and leave the Fermi level within 0.5 eV of the gap.", "Doping only moves the Fermi level in the static crystal's bands, which is crude at 10²¹ per cm³. Phonon drag and polarons are left out, and whether the crystal can be so doped or so heated isn't calculated.", "The remaining notes are on the crystal's structure and ground state.", "r²SCAN+rVV10 puts Cu's and Ag's filled d levels too high, so such a compound's gap is typically 0.6 to 1.1 eV too narrow, and can close.", "With spin–orbit coupling a gap in r²SCAN+rVV10 is usually too narrow, so it needn't be nearer the real one than the gap without."], "caution": "Some of these results are doubtful; see the notes after them.", "values": {"net_doping_per_cm3": [1e+18, 1e+19, 1e+20, 1e+21], "seebeck_coefficient_microvolt_per_K": {"300 K": [-421, -230, -81, -28], "600 K": [-517, -322, -146, -52], "900 K": [-568, -381, -197, -71]}, "seebeck_coefficient_with_scattering_by_density_of_states_microvolt_per_K": {"300 K": [-372, -183, -47, -9], "600 K": [-459, -264, -93, -17], "900 K": [-506, -315, -132, -27]}, "seebeck_coefficient_by_axis_microvolt_per_K": {"a": {"300 K": [-424, -233, -85, -34], "600 K": [-525, -329, -156, -62], "900 K": [-582, -395, -212, -84]}, "b": {"300 K": [-419, -227, -76, -7], "600 K": [-509, -313, -134, -17], "900 K": [-544, -362, -174, -28]}, "c": {"300 K": [-416, -224, -75, -20], "600 K": [-507, -311, -134, -35], "900 K": [-559, -365, -180, -49]}}, "conductivity_over_relaxation_time_1e18_per_ohm_m_s": {"300 K": [0.052, 0.52, 4.8, 35], "600 K": [0.049, 0.49, 4.6, 35], "900 K": [0.047, 0.46, 4.4, 34]}, "conductivity_over_relaxation_time_by_axis_1e18_per_ohm_m_s": {"a": {"300 K": [0.083, 0.82, 8.0, 76], "600 K": [0.081, 0.81, 8.0, 75], "900 K": [0.08, 0.79, 7.8, 73]}, "b": {"300 K": [0.044, 0.43, 3.9, 17], "600 K": [0.04, 0.4, 3.6, 16], "900 K": [0.036, 0.35, 3.2, 15]}, "c": {"300 K": [0.03, 0.29, 2.6, 14], "600 K": [0.027, 0.26, 2.4, 13], "900 K": [0.024, 0.23, 2.1, 12]}}, "undoped_seebeck_coefficient_microvolt_per_K": {"600 K": 7, "900 K": -10}, "undoped_seebeck_coefficient_with_scattering_by_density_of_states_microvolt_per_K": {"600 K": -187, "900 K": -185}, "undoped_seebeck_coefficient_by_axis_microvolt_per_K": {"a": {"600 K": 5, "900 K": -36}, "b": {"600 K": 214, "900 K": 186}, "c": {"600 K": -543, "900 K": -448}}, "undoped_conductivity_over_relaxation_time_1e18_per_ohm_m_s": {"600 K": 0.00012, "900 K": 0.0072}, "undoped_conductivity_over_relaxation_time_by_axis_1e18_per_ohm_m_s": {"a": {"600 K": 0.0002, "900 K": 0.012}, "b": {"600 K": 0.00012, "900 K": 0.007}, "c": {"600 K": 4.4e-05, "900 K": 0.0024}}, "undoped_carriers_of_each_sign_per_cm3": {"600 K": 1200000000000000.0, "900 K": 8.1e+16}, "fermi_level_above_the_conduction_band_bottom_eV": {"300 K": [-0.06, 0.01, 0.13, 0.46], "600 K": [-0.18, -0.06, 0.1, 0.45], "900 K": [-0.32, -0.14, 0.07, 0.44]}, "conductivity_mass_in_electron_masses": {"300 K": [0.54, 0.54, 0.58, 0.79], "600 K": [0.57, 0.58, 0.61, 0.81], "900 K": [0.61, 0.62, 0.64, 0.84]}, "seebeck_mass_in_electron_masses": {"300 K": [0.57, 0.57, 0.61, 0.93], "600 K": [0.6, 0.6, 0.63, 0.87], "900 K": [0.64, 0.65, 0.67, 0.81]}, "highest_power_factor_over_relaxation_time_1e10_W_per_m_K2_s": {"300 K": 3.4, "600 K": 10, "900 K": 20}, "doping_at_that_power_factor_per_cm3": {"300 K": 4e+19, "600 K": 2e+20, "900 K": 4e+20}, "seebeck_coefficient_at_that_power_factor_microvolt_per_K": {"300 K": -133, "600 K": -111, "900 K": -113}, "gap_of_these_bands_eV": 1.06}, "structure": {"cell": {"a": 4.334, "b": 14.421, "c": 10.567}, "sites": [["Ag", "4c", 0, 0.4815, 0.25], ["Sr", "4c", 0, 0.7283, 0.25], ["Y", "4a", 0, 0, 0], ["Te", "8f", 0, 0.353, 0.0559], ["S", "4c", 0, 0.0768, 0.25]], "relaxed_in": "r²SCAN+rVV10", "starting_structure": "a calculated one from the Open Quantum Materials Database"}, "ground_state": {"method": "r²SCAN+rVV10", "program": "dft", "energy_above_hull_meV_per_atom": 55, "magnetic_order": "none"}, "notes_on_the_results": {"notes": ["The undoped crystal's own electrons and holes change the coefficient by 10 μV/K or more up to 10¹⁸ per cm³ at 900 K, and the second set's often at heavier doping and lower temperature too. Those values hang on the gap, and on giving electrons and holes the same relaxation time. r²SCAN usually makes a gap too narrow. HSE06 gives these bands a gap of 1.39 eV.", "The bands have a gap of 1.06 eV, against a gap of 1.22 eV without spin–orbit coupling.", "Within 0.3 eV of their bottom, the conduction bands have minima at the zone-boundary point k = (0, 1, 0) (one valley). Here k is in the reciprocal axes of the conventional cell. Valleys with a barrier of under 15 meV between them count as one. Where two bands cross, the interpolation can make the crossing look like a valley.", "The sums count the calculated bands' states within 1.2 eV of the band edges, with BoltzTraP2's limit on the Fermi function's argument (fd._FD_XMAX) set to 60. For the second set, our script finds the mean squared velocity at each energy in bins of 0.005 meV, on up to eight randomly shifted k-meshes.", "BoltzTraP2 interpolated the bands from 331 k-points that symmetry leaves distinct, and misses further points near the edges by about 1 meV. The crystal's lattice planes lie up to 10.6 Å apart, so each k-point near a band edge was put on a line of 12 across the zone, at right angles to those planes. As a check, the sums were repeated with lines of half as many, and with a Fourier series that is smoother from one line to the next, each time with other random shifts. That changes the given tables of Seebeck coefficients and conductivities by 4% or less, with a coefficient's size taken as at least 86 μV/K and at most 500.", "The undoped values hang on the gap, and the coefficient above all on the assumption that electrons and holes have the same relaxation time. At 600 K the two sets disagree even in its sign, so the bands alone don't settle it. At 600 and 900 K they hold only for a perfect crystal, since a real one's defects can outnumber so few carriers. At 300 K so few carriers cross the gap that they aren't given."]}, "run_times": {"this_property": ["r²SCAN single point, 2 runs (12 atoms): 13 s (48 k-points) and 17 s (120 k-points) on 4 vCPUs (AMD EPYC).", "r²SCAN single point with band energies (12 atoms, 48 k-points, bands at 52 k-points): 10 s on 16 vCPUs (AMD EPYC).", "r²SCAN single point with band energies (12 atoms, 48 k-points, bands at 13 k-points): 12 s on 4 vCPUs (AMD EPYC).", "r²SCAN+SOC single point with band energies, 3 runs (12 atoms, 48 k-points): from 30 s (bands at 28 k-points) to 64 s (bands at 80 k-points) on 16 vCPUs (Intel Xeon), summing to 2.5 min.", "r²SCAN+SOC single point with band energies (12 atoms, 48 k-points, bands at 190 k-points): 94 s on 16 vCPUs (Intel Xeon).", "BoltzTraP2, band interpolation and Boltzmann transport, 3 runs (12 atoms, 9 bands): from 7 s (331 irreducible k-points) to 8 s (253 irreducible k-points) on 4 vCPUs (AMD EPYC), summing to 23 s.", "BoltzTraP2, band interpolation and search for valleys (12 atoms, 9 bands, 147 irreducible k-points): 2 s on 4 vCPUs (Intel Xeon).", "Together these used 73 vCPU-minutes."]}}